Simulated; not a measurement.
{"formula": "LaTe", "space_group": "Fm-3m", "property": "the elastic constants, and the bulk, shear and Young's moduli", "method": {"name": "small strains, starting from the crystal as relaxed in revPBE", "program": "our DFT code", "run_in": "revPBE", "as_run": ["Our DFT code strained the relaxed crystal, in revPBE."], "in_general": "The cell is strained slightly along each independent direction, its atoms are relaxed, and the elastic constants are read from the stresses, in the ground state's own method and magnetic order. The moduli are Hill's means for a dense polycrystal at 0 K. They say how a perfect crystal gives at first, and nothing of when it yields or breaks. Our DFT code, VASP or ABINIT gives the forces and stresses, and our own scripts fit the constants to them. Outside our DFT code they also relax the atoms, and they correct VASP's stress for its cutoff."}, "notes": ["Our DFT code strained the relaxed crystal, in revPBE."], "caution": "Some of these results are doubtful; see the notes after them.", "structure": {"cell": {"a": 6.529}, "sites": [["La", "4a", 0, 0, 0], ["Te", "4b", 0.5, 0.5, 0.5]], "relaxed_in": "revPBE", "starting_structure": "a measured one from the Crystallography Open Database"}, "values": {"bulk_modulus_in_GPa": 52, "shear_modulus_in_GPa": 20, "Young's_modulus_in_GPa": 54}, "notes_on_the_results": {"notes": ["Elastic constants in GPa (atoms relaxed under strains of about 2%): C₁₁ = 129, C₁₂ = 13.2, C₄₄ = 8.4.", "A polycrystal, by Hill's mean: bulk modulus 51.7 GPa, shear modulus 20.4 GPa, Young's modulus 54.2 GPa, Poisson's ratio 0.33. The crystal is so anisotropic that the mean is only a rough guide, since Reuss's and Voigt's bounds put the shear modulus between 12.8 and 28.1 GPa."]}, "run_times": {"this_calculation": ["Our DFT code, revPBE relaxation in a fixed cell for the elastic constants, 2 runs (2 atoms, 18×18×18 k-mesh, 1 step): 10 to 23 s each on 16 vCPUs (Intel Xeon)."]}}